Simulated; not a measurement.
{"material": "amorphous Si₇₀Al₂₂Zr₈ oxynitride with 44% N", "family": "silicate glasses and oxynitrides", "design": {"base": "Si", "second": "Zr", "second_percent": 8, "third": "Al", "third_percent": 22, "fourth": null, "fourth_percent": 0, "nitrogen": 44}, "nominal_atomic_percent": {"Al": 8.63, "N": 26.74, "O": 34.03, "Si": 27.46, "Zr": 3.14}, "method": "The learned potential PET-MAD-S 1.6 cooled 6 melts of about 99 atoms (starting temperature 3800 to 4200 K) at 83 to 92 K/ps, with its pressure corrected to DFT's, to 45% of their starting temperature, and then to 300 K in a few ps. r²SCAN+rVV10 then relaxed each glass's atoms and volume at 0 K. Springs kept the hot anions from pairing. So fast a quench leaves more disorder than a real glass has, and the composition may really crystallise or unmix. VASP then calculated the cells in r²SCAN+rVV10 at one k-point, without spin. A learned potential proposes how the ions follow a strain or a field, and directions in which it slides are pinned. That can leave one cell's modulus a fifth too high. The moduli are Voigt's averages, an upper bound. Neighbours are counted within 1.32 times the cation's usual distance to its three nearest anions, and their means are over the cations. The mean bond length averages each kind of bond's median. The formation energy is from the elements' crystals and molecules, with no correction. The electrons' responses are plain r²SCAN's. The spectrum is of independent electrons on a finer mesh, with the empty bands raised by HSE06's shift. Tauc's line is fitted where α is 30,000 to 200,000 per cm, and no gap is given where it ends well below the cells' lowest transitions. The index is at 633 nm, from ε∞ in a finite field, with that spectrum's dispersion.", "check_against_measurements": {"summary": "Against measurements on dense films and bulk glasses of oxides and oxynitrides, this method's mean error, and its root-mean-square error in a change, were: density 1% low and 5% (45 cases); Young's modulus 18% low and 21% (29 cases); index 1% high and 3% (34 cases); dielectric constant κ 3% low and 37% (76 cases); Tauc gap 13% low and 23% (31 cases, and 1 with no value). Over amorphous materials of all sorts, they were 1% high and 2% for 50 bond lengths, and 1% high and 13% for 53 coordination numbers. No formation energy or thermal conductivity was compared.", "properties": {"density": {"bar": "met", "least_change_taken_as_resolved": "12%"}, "Young's modulus": {"bar": "missed, with an error in a change of 21% (23% among films), against a bar of 11% and 64% for predicting no change", "least_change_taken_as_resolved": "26%"}, "refractive index": {"bar": "missed, with an error in a change of 4.1% among films, against a bar of 3.5% and 19% for predicting no change", "least_change_taken_as_resolved": "7%"}, "dielectric constant κ": {"bar": "missed, with an error in a change of 37% (45% among films), against a bar of 15% and 90% for predicting no change", "least_change_taken_as_resolved": "45%"}, "Tauc gap": {"bar": "missed, with an error in a change of 23%, against a bar of 9% and 39% for predicting no change", "least_change_taken_as_resolved": "26%"}, "mean bond length": {"bar": "missed, with an error in a change of 2.7% among films, against a bar of 2% and 22% for predicting no change", "least_change_taken_as_resolved": "4%"}, "mean coordination number": {"bar": "missed, with an error in a change of 13% (15% among films), against a bar of 10% and 69% for predicting no change", "least_change_taken_as_resolved": "17%"}}}, "density_g_per_cm3": {"mean": 3.107, "standard_error": 0.021, "cells": 6}, "youngs_modulus_gpa": {"mean": 151.133, "standard_error": 4.843, "cells": 6}, "refractive_index": {"mean": 1.845, "standard_error": 0.004, "cells": 4}, "static_dielectric_constant": {"mean": 8.338, "standard_error": 0.252, "cells": 4}, "tauc_gap_ev": {"mean": 4.365, "standard_error": 0.285, "cells": 4}, "mean_coordination": {"mean": 4.167, "standard_error": 0.03, "cells": 6}, "mean_bond_length_angstrom": {"mean": 1.769, "standard_error": 0.006, "cells": 6}, "formation_energy_ev_per_atom": {"mean": -2.144, "standard_error": 0.01, "cells": 6}, "neighbours": {"Al": {"N": {"number": 2.039, "median_distance_angstrom": 1.868}, "O": {"number": 2.02, "median_distance_angstrom": 1.772}}, "N": {"Al": {"number": 0.654, "median_distance_angstrom": 1.868}, "Si": {"number": 2.245, "median_distance_angstrom": 1.724}, "Zr": {"number": 0.245, "median_distance_angstrom": 2.15}}, "O": {"Al": {"number": 0.51, "median_distance_angstrom": 1.772}, "Si": {"number": 1.465, "median_distance_angstrom": 1.638}, "Zr": {"number": 0.356, "median_distance_angstrom": 2.177}}, "Si": {"N": {"number": 2.19, "median_distance_angstrom": 1.724}, "O": {"number": 1.816, "median_distance_angstrom": 1.638}}, "Zr": {"N": {"number": 2.053, "median_distance_angstrom": 2.15}, "O": {"number": 3.789, "median_distance_angstrom": 2.177}}}, "spectrum": {"note": "Near and below the gap it includes the defect states that so fast a quench leaves.", "photon_energy_ev": [3.4, 3.9, 4.4, 4.9, 5.4, 5.9, 6.4, 6.9, 7.4], "epsilon_2": [0.0, 0.003, 0.064, 0.184, 0.276, 0.562, 0.802, 1.187, 1.565]}, "notes_on_the_results": {"remarks": ["HSE06's highest filled and lowest empty levels at Γ, which may be a defect's, lie 3.66, 4.16, 4.38, 3.95 eV apart in the cells. It puts the six levels on each side of the gap 1.02 eV further apart, on average, than r²SCAN does.", "Tauc's line is fitted to the cells' mean r²SCAN spectrum of independent electrons, raised by that much, where α is 30,000 to 200,000 cm⁻¹. α first reaches 10,000 cm⁻¹ at 4.55 eV and 100,000 cm⁻¹ at 6.15 eV.", "The cells' own indices are 1.847, 1.838, 1.839, 1.857, and those cells' mean density is 3.096 g/cm³."]}, "run_times": ["melt and quench on the learned potential PET-MAD-S 1.6, 6 runs (97 to 102 atoms): 6,379 to 10,270 s each on 4 vCPUs (AMD EPYC).", "r²SCAN+rVV10 relaxation in VASP, 6 runs (97 to 102 atoms): 169 to 413 s each on 16 vCPUs (AMD EPYC, Intel Xeon).", "r²SCAN response to a field in VASP, 4 runs (97 to 102 atoms): 511 to 1,493 s each on 16 vCPUs (AMD EPYC, Intel Xeon).", "r²SCAN+rVV10 force constants in VASP, 4 runs (97 to 102 atoms): 374 to 565 s each on 16 vCPUs (AMD EPYC, Intel Xeon).", "r²SCAN+rVV10 elastic constants in VASP, 6 runs (97 to 102 atoms): 495 to 882 s each on 16 vCPUs (AMD EPYC, Intel Xeon).", "HSE06 levels in VASP, 4 runs (97 to 102 atoms): 84 to 143 s each on 16 vCPUs (AMD EPYC, Intel Xeon).", "r²SCAN optical spectrum in VASP, 4 runs (97 to 102 atoms): 394 to 626 s each on 16 vCPUs (AMD EPYC, Intel Xeon)."]}